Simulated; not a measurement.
{"formula": "Ru2Ir3Zn", "space_group": "P4/mmm", "property": "optical response and colour of a metal", "method": {"name": "r²SCAN", "program": "dft", "known_error": "In our tests on 21 metals, its reflectance near 633 nm missed the measured one by 4 percentage points in the median, but by 19 to 28 in copper, TiN and AuAl₂, and in an earlier test by 38 in VN."}, "notes": ["The spectrum is that of independent particles, without local fields or spin–orbit coupling. The free electrons' damping isn't calculated, but taken as 0.1 eV. The transitions between bands are smeared by 0.1 eV, and their lifetimes, which would smooth peaks and dips, are left out.", "A reflectance is a flat surface's at normal incidence, and the colour is that of its mirror reflection in daylight. They and ε are means over polarisations. The film is free-standing and has that mean ε, and the sunlight is AM1.5G. The sphere is far smaller than the wavelength, and a value for a range is a mean over photon energy. The dip is the lowest clear local minimum from 390 to 750 nm, and its place is only rough.", "The lowest plasmon is taken as the first energy at which ε₁ rises through zero with an ε₂ under 2, or under 5 if that zero is sharp."], "values": {"unscreened_plasma_energy_of_free_electrons_eV": 6.8, "least_unscreened_plasma_energy_over_polarisations_eV": 5.17, "polarisation_of_plasmon_and_onset": "across c", "lowest_plasmon_eV": null, "interband_onset_eV": null, "reflectance_percent": {"450 nm": 69, "550 nm": 68, "633 nm": 70, "650 nm": 71}, "permittivity_at_633_nm": {"ε1": -14, "ε2": 33}, "dip_in_reflectance": {"wavelength_nm": 570, "reflectance_percent": 67}, "interband_ε2": {"0.5 eV": 138, "0.75 eV": 112, "1 eV": 70, "1.25 eV": 57, "1.5 eV": 47, "2 eV": 32, "3 eV": 22, "5 eV": 6.6}, "plasmonic_quality_−ε1/ε2_at_633_nm": 0.43, "colour_CIELAB": {"L*": 86, "a*": 0, "b*": -1, "C*": 1}, "sunlight_absorbed_by_an_opaque_piece_percent": 26, "daylight_through_a_10_nm_film_percent": 10, "width_of_hyperbolic_range_eV": 0.0, "absorption_of_a_small_sphere_in_water_um2_per_um3": {"400 to 700 nm": 8.0, "700 to 1350 nm": 2.4}, "mean_interband_ε2_from_800_to_2500_nm": 81}, "structure": {"cell": {"a": 2.711, "c": 11.32}, "sites": [["Ru", "2g", 0, 0, 0.1704], ["Ir", "1c", 0.5, 0.5, 0], ["Ir", "2h", 0.5, 0.5, 0.3298], ["Zn", "1b", 0, 0, 0.5]], "relaxed_in": "r²SCAN", "starting_structure": "a calculated one from the Alexandria database"}, "ground_state": {"method": "r²SCAN", "program": "dft", "energy_above_hull_meV_per_atom": 24, "magnetic_order": "none"}, "notes_on_the_results": {"notes": ["The free electrons' plasma energy is 6.80 eV (7.5 across c and 5.2 along c). The plasmon is given for light polarised across c, where the crystal conducts best. That polarisation's ε₁ first rises through zero at 12.43 eV, but with an ε₂ of 2.4 that is too damped to count as a plasmon. With such a loss a zero counts only if its width is under a fifth of its energy, and this one's width is 8.18 eV. That polarisation has no plasmon up to 24 eV.", "For light polarised across c, the ε₂ of the transitions between bands is already over 1 at 0.3 eV, the lowest energy that is looked at, so no onset is given.", "At 633 nm, depending on the polarisation, it reflects 69% across c and 72% along c, a contrast of 3 points.", "The absorption of a small sphere of it in water has no strong, clear peak between 0.5 and 5 eV, but rises to 64 μm² per μm³ by 5 eV. The sphere's plasmon needs ε₁ near −3.5 and a small ε₂.", "From 0.42 eV to 0.60 eV, ε₁ is negative for one polarisation and positive for another. But to count as hyperbolic it has to be larger in size than ε₂ in both, and no such range is 0.05 eV wide. Within that stretch it comes nearest at 0.48 eV, where ε is −192 + 169i across c and 18 + 199i along c."]}, "run_times": {"this_property": ["r²SCAN single point with independent-particle optics (6 atoms, 726 k-points, 363-point k-mesh for the optics, 102 bands, k·p interpolation between the k-points): 60 s on 4 vCPUs (AMD EPYC)."]}}